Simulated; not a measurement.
{"formula": "TlCuZrF7", "space_group": "Cmcm", "property": "effective masses", "method": {"name": "r²SCAN without spin–orbit coupling or phonons, as the bare bands' conductivity masses, averaged over each edge's carriers at 300 K", "program": "The DFT code and BoltzTraP2 26.3.1"}, "notes": ["A carrier's mass is the harmonic mean over directions.", "The distance to the next band is the least at one k-point, among the states within 0.1 eV of the edge.", "The masses are averaged over magnetic domains.", "The moments are held in their order, which a real crystal may have lost at 300 K. Another order, even of nearly the same energy, can halve or double a heavy mass.", "Values are capped at 50 mₑ. A heavier mass is only rough, and the interpolation's noise can make it far too light.", "The remaining notes are on the crystal's structure and ground state.", "r²SCAN can choose the wrong magnetic order, or give one to a crystal that really has none."], "caution": "Some of these results are doubtful; see the notes after them.", "structure": {"cell": {"a": 6.41, "b": 11.618, "c": 7.927}, "sites": [["Tl", "4a", 0, 0, 0], ["Cu", "4c", 0, 0.3195, 0.25], ["Zr", "4c", 0, 0.6812, 0.25], ["F", "4c", 0, 0.5069, 0.25], ["F", "8f", 0, 0.3066, 0.0066], ["F", "8g", 0.1967, 0.8342, 0.25], ["F", "8g", 0.1962, 0.1341, 0.25]], "relaxed_in": "r²SCAN", "starting_structure": "a calculated one from the Open Quantum Materials Database"}, "values": {"electron_mass_mₑ": "over 50", "electron_masses_by_direction_mₑ": {"along c": "over 50", "along a": "over 50", "along b": "over 50"}, "electron_density_of_states_mass_mₑ": 29, "effective_density_of_conduction_states_at_300_K_per_cm3": 3.9e+21, "distance_to_the_next_conduction_band_of_its_spin_eV": 0.01, "hole_mass_mₑ": "over 50", "hole_masses_by_direction_mₑ": {"along b": 38, "along a": "over 50", "along c": "over 50"}, "hole_density_of_states_mass_mₑ": 19, "effective_density_of_valence_states_at_300_K_per_cm3": 2.1e+21, "distance_to_the_next_valence_band_of_its_spin_eV": 0.0}, "ground_state": {"method": "r²SCAN", "program": "dft", "energy_above_hull_meV_per_atom": 34, "magnetic_order": "antiferromagnetic"}, "notes_on_the_results": {"notes": ["Electrons: 150 mₑ along c, 210 along a and 580 along b, with a harmonic mean of 230. Their density-of-states mass, with all bands and valleys, is 28.8 mₑ. At the edge's own wavevector, the next band of its spin lies 0.02 eV higher. Among the states within 0.1 eV of the edge, that vertical distance falls to about 0.01 eV.", "Holes: 37.7 mₑ along b, 110 along a and 170 along c, with a harmonic mean of 72. Their density-of-states mass, with all bands and valleys, is 18.8 mₑ. At the edge's own wavevector, the next band of its spin lies 0.02 eV lower. Among the states within 0.1 eV of the edge, that vertical distance falls to zero.", "The gap of these bands, 1.37 eV, is well under HSE06's, 4.15, but HSE06 can overstate the gaps of such compounds, so either may be the nearer.", "The magnetic cell is twice as large as the crystal's primitive cell. That folds the bands, so the next band can be the same one, brought from another wavevector.", "The remaining notes are on the crystal's structure and ground state.", "Without a U, the gap in r²SCAN of a compound with moments on an open d shell can be several times too narrow."], "on_the_method": {"known_error": "We have no test on magnets or on bands as narrow as its electrons' and holes', whose masses depend strongly on the functional, and whose real carriers often hop as small polarons."}}, "run_times": {"this_property": ["r²SCAN single point with band energies, 7 runs (40 atoms, 72 k-points, spin-polarised): from 44 s (bands at 58 k-points) to 9.6 min (bands at 160 k-points) on 16 vCPUs, summing to 25 min.", "BoltzTraP2, band interpolation and Boltzmann transport (40 atoms, 8 bands, 58 irreducible k-points): 4 s on 4 vCPUs (AMD EPYC).", "Together these used 6.6 vCPU-hours."]}}